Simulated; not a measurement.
{"formula": "Ni2PtSe4", "space_group": "P-1", "property": "Bader charges", "method": {"name": "r²SCAN, with Bader's analysis of the density", "program": "our DFT code", "known_error": "In our tests on over 100 crystals, our DFT code's and VASP's mean charges of an element differed by 0.01 e in the median, and by about 0.3 e at most, in perchlorates, where our DFT code's match a calculation with all the electrons."}, "notes": ["A Bader charge is not an oxidation state: in a salt it's usually smaller, and in an alloy it also counts how the atoms share the space.", "Our own script averages the atoms' charges, and gives any maximum of the density on a bond between two like atoms of a non-metal or metalloid to those atoms.", "Electrons between the atoms, as in an electride, count as an atom's unless the density has a maximum there.", "The values leave out spin–orbit coupling."], "structure": {"cell": {"a": 3.886, "b": 5.946, "c": 6.145, "alpha": 66.83, "beta": 79.27, "gamma": 84.61}, "sites": [["Ni", "2i", 0.3672, 0.3221, 0.4438], ["Pt", "1a", 0, 0, 0], ["Se", "2i", 0.0915, 0.456, 0.747], ["Se", "2i", 0.4224, 0.0354, 0.2581]], "relaxed_in": "r²SCAN", "starting_structure": "a calculated one from the Alexandria database"}, "values": {"mean_charges_e": {"Ni": 0.43, "Pt": 0.12, "Se": -0.24}, "mean_basin_volumes_Å3": {"Ni": 11.8, "Pt": 18.4, "Se": 21.5}}, "ground_state": {"method": "r²SCAN", "program": "our DFT code", "energy_above_hull_meV_per_atom": 72, "magnetic_order": "none"}, "run_times": {"this_property": ["Our DFT code, r²SCAN single point with Bader charges (7 atoms, 768 k-points): 23 s on 16 vCPUs (AMD EPYC)."]}}